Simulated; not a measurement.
{"formula": "CaMgNi4", "space_group": "F-43m", "property": "Bader charges", "method": {"name": "r²SCAN, with Bader's analysis of the density", "program": "our DFT code", "known_error": "In our tests on over 100 crystals, our DFT code's and VASP's mean charges of an element differed by 0.01 e in the median, and by about 0.3 e at most, in perchlorates, where our DFT code's match a calculation with all the electrons."}, "notes": ["A Bader charge is not an oxidation state: in a salt it's usually smaller, and in an alloy it also counts how the atoms share the space.", "Our own script averages the atoms' charges, and gives any maximum of the density on a bond between two like atoms of a non-metal or metalloid to those atoms.", "Electrons between the atoms, as in an electride, count as an atom's unless the density has a maximum there."], "caution": "The crystal's structure or ground state is in some doubt; see the notes after the results.", "structure": {"cell": {"a": 6.946}, "sites": [["Ca", "4a", 0, 0, 0], ["Mg", "4c", 0.25, 0.25, 0.25], ["Ni", "16e", 0.6242, 0.6242, 0.6242]], "relaxed_in": "r²SCAN", "starting_structure": "a calculated one from the Materials Project"}, "values": {"mean_charges_e": {"Ca": 1.24, "Mg": 1.54, "Ni": -0.7}, "mean_basin_volumes_Å3": {"Ca": 11.9, "Mg": 6.2, "Ni": 16.4}}, "ground_state": {"method": "r²SCAN", "program": "our DFT code", "energy_above_hull_meV_per_atom": 7, "magnetic_order": "ferromagnetic"}, "notes_on_the_results": {"notes": ["The remaining notes are on the crystal's structure and ground state.", "DFT often gives a metal weak moments that the real one lacks, so this one's may not be real."]}, "run_times": {"this_property": ["Our DFT code, r²SCAN single point with Bader charges (6 atoms, 1,024 k-points, spin-polarised): 25 s on 4 vCPUs (AMD EPYC)."]}}